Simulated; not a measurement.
{"formula": "La5MgIr3O16", "space_group": "P-1", "property": "Mössbauer parameters", "of": {"nucleus": "193Ir"}, "method": {"name": "r²SCAN", "program": "dft", "known_error": "These runs use the DFT code's usual PAW data, as the ground state did."}, "notes": ["The hyperfine field rests on the calculated magnetic order, leaves out its orbital and dipolar parts, which can be as large, and isn't given as a value. It has hardly been tested at this nucleus, and may be several times off.", "Spin–orbit coupling is left out, which can move the gradients at and beside Ir. In our tests it moved some heavy elements' by next to nothing, and Bi's in Bi₂Se₃ by over half.", "The gradients are those of the magnetic state, whose order, uneven filling of the orbitals or slight distortion can give a site a gradient or an asymmetry that the structure's symmetry forbids.", "The gradient at Ir depends on how its open d shell is filled, which spin–orbit coupling, left out here, can change. In our tests on four salts of Fe with nearly degenerate d orbitals, the splittings were mostly 1.6 to 3 times too large.", "The remaining notes are on the crystal's structure and ground state.", "r²SCAN can choose the wrong magnetic order, or give one to a crystal that really has none."], "caution": "The crystal's structure or ground state is in some doubt; see the notes after the results.", "structure": {"cell": {"a": 5.665, "b": 5.68, "c": 9.987, "alpha": 93.99, "beta": 93.48, "gamma": 91.37}, "sites": [["La", "1a", 0, 0, 0], ["La", "2i", 0.0317, 0.5101, 0.7026], ["La", "2i", 0.4849, 0.9733, 0.2997], ["Mg", "1h", 0.5, 0.5, 0.5], ["Ir", "1b", 0, 0, 0.5], ["Ir", "2i", 0.4476, 0.4474, 0.1117], ["O", "2i", 0.071, 0.0726, 0.6866], ["O", "2i", 0.1961, 0.289, 0.4678], ["O", "2i", 0.2077, 0.6933, 0.1338], ["O", "2i", 0.2287, 0.2236, 0.178], ["O", "2i", 0.2915, 0.8017, 0.4986], ["O", "2i", 0.2988, 0.7842, 0.8652], ["O", "2i", 0.3187, 0.3112, 0.932], ["O", "2i", 0.4641, 0.461, 0.699]], "relaxed_in": "r²SCAN", "starting_structure": "a guess, made by putting other elements into another crystal's structure, and relaxing or resizing it with learned potentials"}, "values": {"sites": {"Ir1": {"isomer_shift_mm_per_s": -0.08, "quadrupole_splitting_mm_per_s": 1.02, "Vzz_1e21_V_per_m2": 6.27, "asymmetry": 0.59, "Vzz_axis": "at 23° to its shortest bond (to O)", "contact_hyperfine_field_T": null}, "Ir2": {"isomer_shift_mm_per_s": 0.12, "quadrupole_splitting_mm_per_s": -5.56, "Vzz_1e21_V_per_m2": -35.5, "asymmetry": 0.3, "Vzz_axis": "towards a neighbouring O", "contact_hyperfine_field_T": null}}, "mean_isomer_shift_mm_per_s": 0.06}, "ground_state": {"method": "r²SCAN", "program": "dft", "energy_above_hull_meV_per_atom": 0, "magnetic_order": "antiferromagnetic", "kind_of_order_is_decided_in_this_method": false}, "notes_on_the_results": {"notes": ["The parameters are for atoms at rest. Velocities are for the γ ray of 73 keV. The splitting has the sign of eQVzz, for the ground level's tabulated quadrupole moment Q of +751 mb (Stone, IAEA, INDC(NDS)-0833, 2021). A site's number counts its element's sites in the structure's order.", "At Ir1 the calculation gives a contact hyperfine field of size 60.3 T.", "At Ir2 the calculation gives a contact hyperfine field of size 25.5 T.", "By Löwdin's projections in the DFT code, Ir1's d orbitals hold 6.78 electrons, and dxy + dx²−y² − (dxz + dyz)/2 − dz² is +0.41, with z along the axis of Vzz; Ir2's d orbitals hold 6.81 electrons, and dxy + dx²−y² − (dxz + dyz)/2 − dz² is −0.37, with z along the axis of Vzz. These counts move charge from anions to cations, so they compare only between sites with like neighbours, and to about 0.03 electron. A positive imbalance makes Vzz more positive, but uneven p orbitals, which aren't counted, often outweigh it.", "The isomer shift is against Ir metal, from the density at the nucleus by a straight line that is fitted to the measured shifts of 7 sites. So few sites make the known error itself unsure, and five of them are complex ions, which we calculated in salts of our own choice.", "The remaining notes are on the crystal's structure and ground state.", "Without a U, the gap in r²SCAN of a compound with moments on an open d shell can be several times too narrow.", "The ground state leaves out spin–orbit coupling, which is strong on Ir, and can change or remove the moments, and with them the order and any gap.", "By the formula's charges, its Ir has four 5d electrons, and in an octahedron spin–orbit coupling usually leaves such an ion with no moment (J = 0). So the real crystal may well have no moments on Ir, and no order of them. In our tests K₂OsBr₆ and Ba₂YIrO₆ kept their moments even with the coupling, though both are really non-magnetic (Warzanowski et al., doi:10.1103/PhysRevB.108.125120, 2023; and Hammerath et al., arXiv:1707.06027, 2017).", "A further run with spin–orbit coupling ended with markedly other moments than the ground state's, which may or may not be the coupling's doing."]}, "run_times": {"this_property": ["r²SCAN single point with electric field gradients (50 atoms, 192 k-points, spin-polarised): 4.2 min on 16 vCPUs (Intel Xeon).", "r²SCAN single point (50 atoms, 192 k-points, spin-polarised): 11 min on 16 vCPUs (AMD EPYC).", "Together these used 4.1 vCPU-hours."]}}